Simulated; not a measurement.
{"formula": "MgCoRh2", "space_group": "P4/mmm", "property": "relaxed structure and formation energy", "method": {"name": "r²SCAN", "program": "dft", "known_error": "On magnetic metals in our tests, it missed measured formation enthalpies by 0.08 eV per atom and volumes by 2% on average. Its competing phases and elements may have used any of our builds. Put on one zero, their energies agreed within 0.13 meV per atom in nine of ten, but about one magnetic run in fifty ended in another state."}, "notes": ["A learned potential took the relaxation's first steps, and DFT finished it. No distortion of lower symmetry was looked for, except any that an order of spins or orbitals brings, so the crystal may be unstable against one.", "The hull is built from a list of measured and predicted phases of these elements, in the same method. Most of those were relaxed by a learned potential and then loosely by DFT, which in a few left the potential's cell as it was.", "In our tests the cohesive energies of 22 transition metals missed by 0.4 eV per atom on average, and a compound carries its elements' errors in proportion.", "The states at the Fermi level are averaged over about 0.1 eV.", "The formation energy is relative to hcp Mg, ferromagnetic fcc Co (lower in r²SCAN than its usual form) and fcc Rh.", "r²SCAN puts the magnetic metals Cr, Fe and Co too low in energy beside many of their compounds, so one that has been made can seem unstable, most of all where that element is among its competing phases. In our tests, the formation energies of CoSb, Co₂P, Zr₂Co, HfCo₂, FeGe, FeSi and Cr₃Si lay about 0.1 to 0.2 eV per atom above measured ones, but those of Pt's alloys with Cr or Fe (CrPt₃, FePt, FePt₃ and Fe₃Pt) lay about as far below.", "The calculation leaves out spin–orbit coupling, which is strong on Rh, and can change or remove the moments, and with them the order and any gap.", "r²SCAN can give a metal moments that are too large, or that the real one lacks, and can choose the wrong order."], "structure": {"cell": {"a": 3.019, "c": 6.125}, "sites": [["Mg", "1a", 0, 0, 0], ["Co", "1b", 0, 0, 0.5], ["Rh", "2h", 0.5, 0.5, 0.2697]], "relaxed_in": "r²SCAN", "before_relaxation": {"source": "a calculated one from the Alexandria database", "space_group": "P4/mmm", "cell": {"a": 3, "c": 6.26}, "sites": [["Mg", "1a", 0, 0, 0], ["Co", "1b", 0, 0, 0.5], ["Rh", "2h", 0.5, 0.5, 0.2663]]}}, "values": {"formation_energy_eV_per_atom": -0.229, "energy_above_hull_meV_per_atom": 21, "cohesive_energy_eV_per_atom": 4.56, "band_gap_eV": 0.0, "states_at_fermi_level_per_eV_per_atom": 0.57, "unenhanced_sommerfeld_coefficient_mJ_per_K2_per_mol_of_atoms": 1.35, "density_g_per_cm3": 8.6, "volume_Å3_per_atom": 13.95, "magnetic_order": "ferromagnetic", "kind_of_order_is_decided_in_this_method": true, "net_moment_μB_per_formula_unit": 3.82, "dimensions_of_bonding": 3, "is_polar": false, "nearest_neighbours_Å": {"Co–Rh": 2.56, "Mg–Rh": 2.7}, "neighbours": {"Mg": "8 Rh at 2.70 Å, 4 Mg at 3.02 Å and 2 Co at 3.06 Å", "Co": "8 Rh at 2.56 Å, 4 Co at 3.02 Å and 2 Mg at 3.06 Å", "Rh": "4 Co at 2.56 Å, 4 Mg at 2.70 Å and 5 Rh (1 at 2.82 and 4 at 3.02 Å)"}, "lowest_mixture_of_other_formulas": [{"formula": "MgRh3", "space_group": "Imm2", "share_of_atoms": 0.5, "formation_energy_eV_per_atom": -0.267, "structure_is_from": "the Materials Project"}, {"formula": "MgRh", "space_group": "Pm-3m", "share_of_atoms": 0.25, "formation_energy_eV_per_atom": -0.467, "structure_is_from": "the Materials Project"}, {"formula": "Co", "share_of_atoms": 0.25}], "energy_above_that_mixture_meV_per_atom": 21}, "notes_on_the_results": {"notes": ["Another structure of this formula, one built by analogy with a form of MgFeRh₂, in space group Fm-3m, lies 23 meV per atom above the crystal."]}, "run_times": {"relaxation_and_ground_state": ["The learned potential PET-OMat, first guess at the structure, which DFT may not use (4 atoms): 6 s on 4 vCPUs (AMD EPYC).", "r²SCAN single point, 14 runs: from 8 s (4 atoms, 810 k-points, light settings) to 33 s (16 atoms, 196 k-points, spin-polarised, light settings) on 4 vCPUs, summing to 4.5 min.", "r²SCAN single point, 2 runs (16 atoms, spin-polarised): 25 s (250 k-points, light settings) and 36 s (968 k-points) on 16 vCPUs (Intel Xeon).", "r²SCAN relaxation (4 atoms, 648 k-points, spin-polarised, 7 steps): 28 s on 4 vCPUs (Intel Xeon).", "r²SCAN relaxation, 3 runs (spin-polarised): from 10 s (4 atoms, 3,872 k-points, 4 steps) to 12 s (16 atoms, 162 k-points, 5 steps) on 16 vCPUs, summing to 33 s.", "r²SCAN single point with band energies (4 atoms, 3,872 k-points, bands at 337 k-points, spin-polarised): 15 s on 16 vCPUs (AMD EPYC).", "Together these used 50 vCPU-minutes."]}}